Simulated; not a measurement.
{"formula": "Nb2Pd9Au", "space_group": "P4/mmm", "property": "plasma frequency and Fermi velocity", "method": {"name": "r²SCAN", "program": "The DFT code and BoltzTraP2 26.3.1", "known_error": "In our tests on 28 metals, its plasma frequencies missed the measured ones by 13% in the median and were mostly too high, most of all in the magnets Fe and FeSn, at 1.7 and 2.6 times the measured."}, "notes": ["BoltzTraP2 interpolated the bands from 702 irreducible k-points. The sums over the Fermi surface are at 300 K, without spin–orbit coupling. The plasma frequency is Drude's, unscreened. All electrons are taken to have one mean free path λ, which isn't calculated. Correlations that make electrons heavier are left out."], "structure": {"cell": {"a": 3.946, "c": 11.866}, "sites": [["Nb", "2g", 0, 0, 0.3262], ["Pd", "1c", 0.5, 0.5, 0], ["Pd", "2e", 0, 0.5, 0.5], ["Pd", "2h", 0.5, 0.5, 0.3388], ["Pd", "4i", 0, 0.5, 0.1754], ["Au", "1a", 0, 0, 0]], "relaxed_in": "r²SCAN", "starting_structure": "a calculated one from the Alexandria database"}, "values": {"plasma_frequency_eV": 2.97, "rms_fermi_velocity_1e5_m_per_s": 4.67, "resistivity_times_mean_free_path_1e-16_ohm_m2": 29.4, "lowest_plasma_frequency_eV": 2.03, "highest_plasma_frequency_eV": 3.34, "resistivity_times_mean_free_path_along_best_axis_1e-16_ohm_m2": 23.2, "resistivity_times_mean_free_path_along_worst_axis_1e-16_ohm_m2": 64.2}, "ground_state": {"method": "r²SCAN", "program": "dft", "energy_above_hull_meV_per_atom": 6, "magnetic_order": "none"}, "notes_on_the_results": {"notes": ["The plasma frequency is 3.34 eV in the ab plane and 2.03 along c, with a root mean square of 2.97. On their own k-mesh, these sums have 0.24 states per eV and atom at the Fermi level.", "The resistivity times λ is 23.2 × 10⁻¹⁶ Ω m² in the ab plane and 64.2 along c, with a harmonic mean of 29.4."]}, "run_times": {"this_property": ["r²SCAN single point with band energies (12 atoms, 256 k-points, bands at 56 k-points): 16 s on 4 vCPUs (AMD EPYC).", "r²SCAN single point with band energies, 6 runs (12 atoms, 256 k-points): from 11 s (bands at 126 k-points) to 24 s (bands at 702 k-points) on 16 vCPUs (AMD EPYC), summing to 2.0 min.", "BoltzTraP2, band interpolation and Boltzmann transport, 4 runs (12 atoms, 7 bands): from 6 s (56 irreducible k-points) to 10 s (702 irreducible k-points) on 4 vCPUs (AMD EPYC), summing to 31 s.", "Together these used 35 vCPU-minutes."]}}